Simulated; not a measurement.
{"formula": "ZrNbSi2", "space_group": "Pmc2_1", "property": "optical response and colour of a metal", "method": {"name": "r²SCAN", "program": "dft", "known_error": "In our tests on 21 metals, its reflectance near 633 nm missed the measured one by 4 percentage points in the median, but by 19 to 28 in copper, TiN and AuAl₂, and in an earlier test by 38 in VN."}, "notes": ["The spectrum is that of independent particles, without local fields or spin–orbit coupling. The free electrons' damping isn't calculated, but taken as 0.1 eV. The transitions between bands are smeared by 0.1 eV, and their lifetimes, which would smooth peaks and dips, are left out.", "A reflectance is a flat surface's at normal incidence, and the colour is that of its mirror reflection in daylight. They and ε are means over polarisations. The film is free-standing and has that mean ε, and the sunlight is AM1.5G. The sphere is far smaller than the wavelength, and a value for a range is a mean over photon energy.", "The lowest plasmon is taken as the first energy at which ε₁ rises through zero with an ε₂ under 2, or under 5 if that zero is sharp. The strongest peak of energy loss can lie far higher. Over 8 eV ε₁ often grazes zero, so the plasmon can be many eV wide, and another zero could have counted. Its energy hasn't been tested against measurement."], "structure": {"cell": {"a": 3.764, "b": 5.171, "c": 6.759}, "sites": [["Zr", "2a", 0, 0.1223, 0], ["Nb", "2b", 0.5, 0.3716, 0.3518], ["Si", "2a", 0, 0.3899, 0.632], ["Si", "2b", 0.5, 0.1187, 0.7184]], "relaxed_in": "r²SCAN", "starting_structure": "a calculated one from the Alexandria database"}, "values": {"unscreened_plasma_energy_of_free_electrons_eV": 3.98, "least_unscreened_plasma_energy_over_polarisations_eV": 3.7, "polarisation_of_plasmon_and_onset": "along a", "lowest_plasmon_eV": 18.89, "interband_onset_eV": null, "reflectance_percent": {"450 nm": 46, "550 nm": 49, "633 nm": 52, "650 nm": 53}, "permittivity_at_633_nm": {"ε1": 1.4, "ε2": 19}, "interband_ε2": {"0.5 eV": 80, "0.75 eV": 36, "1 eV": 25, "1.25 eV": 28, "1.5 eV": 27, "2 eV": 18, "3 eV": 14, "5 eV": 12}, "colour_CIELAB": {"L*": 76, "a*": 0, "b*": 4, "C*": 4}, "sunlight_absorbed_by_an_opaque_piece_percent": 44, "daylight_through_a_10_nm_film_percent": 25, "width_of_hyperbolic_range_eV": 0.0, "absorption_of_a_small_sphere_in_water_um2_per_um3": {"400 to 700 nm": 14, "700 to 1350 nm": 5.3}, "mean_interband_ε2_from_800_to_2500_nm": 34}, "ground_state": {"method": "r²SCAN", "program": "dft", "energy_above_hull_meV_per_atom": 97, "magnetic_order": "none"}, "notes_on_the_results": {"notes": ["The free electrons' plasma energy is 3.98 eV (4.5 along a, 3.7 along b and 3.7 along c). The plasmon is given for light polarised along a, where the crystal conducts best. That polarisation's ε₁ first rises through zero at 2.10 eV, but with an ε₂ of 14 that is too damped to count as a plasmon. The lowest zero that is sharp, or has little loss, is the plasmon at 18.89 eV.", "For light polarised along a, the ε₂ of the transitions between bands is already over 1 at 0.3 eV, the lowest energy that is looked at, so no onset is given. A clear window, in which it stays under 1 just above the plasmon, is looked for only where the plasmon lies under 5 eV.", "At 633 nm, by axis, ε is −2.2 + 16i along a, 3.8 + 18i along b and 2.6 + 22i along c. Depending on the polarisation, it reflects 53% along a, 49% along b and 54% along c, a contrast of 5 points.", "The absorption of a small sphere of it in water has no strong, clear peak between 0.5 and 5 eV, but rises to 37 μm² per μm³ by 5 eV. The sphere's plasmon needs ε₁ near −3.5 and a small ε₂.", "From 0.84 eV to 2.10 eV, ε₁ is negative for one polarisation and positive for another, and that is the widest of several such stretches. But to count as hyperbolic it has to be larger in size than ε₂ in both, and no such range is 0.05 eV wide. Within that stretch it comes nearest at 1.02 eV, where ε is −9.6 + 28i along a, −7.1 + 21i along b and 10 + 31i along c."]}, "run_times": {"this_property": ["r²SCAN single point with independent-particle optics (8 atoms, 450 k-points, 225-point k-mesh for the optics, 96 bands, k·p interpolation between the k-points): 50 s on 4 vCPUs (AMD EPYC)."]}}